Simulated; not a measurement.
{"formula": "Hf3B2Bi", "space_group": "P6_3/mmc", "property": "plasma frequency and Fermi velocity", "method": {"name": "r²SCAN", "program": "The DFT code and BoltzTraP2 26.3.1", "known_error": "In our tests on 28 metals, its plasma frequencies missed the measured ones by 13% in the median and were mostly too high, most of all in the magnets Fe and FeSn, at 1.7 and 2.6 times the measured."}, "notes": ["BoltzTraP2 interpolated the bands from 3458 irreducible k-points. The sums over the Fermi surface are at 300 K, without spin–orbit coupling. The plasma frequency is Drude's, unscreened. All electrons are taken to have one mean free path λ, which isn't calculated. Correlations that make electrons heavier are left out."], "structure": {"cell": {"a": 3.486, "c": 20.026}, "sites": [["Hf", "2a", 0, 0, 0], ["Hf", "4f", "1/3", "2/3", 0.1297], ["B", "4f", "1/3", "2/3", 0.5722], ["Bi", "2b", 0, 0, 0.25]], "relaxed_in": "r²SCAN", "starting_structure": "a calculated one from the Open Quantum Materials Database"}, "values": {"plasma_frequency_eV": 3.85, "rms_fermi_velocity_1e5_m_per_s": 6.36, "resistivity_times_mean_free_path_1e-16_ohm_m2": 24.5, "lowest_plasma_frequency_eV": 2.62, "highest_plasma_frequency_eV": 4.34, "resistivity_times_mean_free_path_along_best_axis_1e-16_ohm_m2": 21.9, "resistivity_times_mean_free_path_along_worst_axis_1e-16_ohm_m2": 32.3}, "ground_state": {"method": "r²SCAN", "program": "dft", "energy_above_hull_meV_per_atom": 73, "magnetic_order": "none"}, "notes_on_the_results": {"notes": ["The plasma frequency is 4.34 eV in the ab plane and 2.62 along c, with a root mean square of 3.85. On their own k-mesh, these sums have 0.25 states per eV and atom at the Fermi level.", "The resistivity times λ is 21.9 × 10⁻¹⁶ Ω m² in the ab plane and 32.3 along c, with a harmonic mean of 24.5."]}, "run_times": {"this_property": ["r²SCAN single point with band energies (12 atoms, 242 k-points, bands at 42 k-points): 32 s on 4 vCPUs (Intel Xeon).", "r²SCAN single point with band energies, 11 runs (12 atoms, 242 k-points): from 18 s (bands at 120 k-points) to 81 s (bands at 1,729 k-points) on 16 vCPUs (Intel Xeon), summing to 8.4 min.", "BoltzTraP2, band interpolation and Boltzmann transport, 5 runs (12 atoms, 9 bands): from 8 s (42 irreducible k-points) to 19 s (1,260 irreducible k-points) on 4 vCPUs (Intel Xeon), summing to 65 s.", "BoltzTraP2, band interpolation and Boltzmann transport (12 atoms, 9 bands, 3,458 irreducible k-points): 80 s on 32 vCPUs (AMD EPYC).", "Together these used 3.1 vCPU-hours."]}}